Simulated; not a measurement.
{"property": "migration barrier of a dopant or an impurity", "host": "GaN", "host_structure": "wurtzite", "guest": "Sb", "defect": "interstitial Sb", "charge": 3, "unpaired_electrons": 0, "choice_of_charge": "A rough first look in r²SCAN tried the charges +5, +3, +1 and −1. This one was taken as the lowest of those over part of the gap. It needn't be the stable one at a given Fermi level.", "definition": "The highest point of the lowest path that was found on which the guest can travel without end in at least one direction, counted from the defect's lowest form (a form is a relaxed local minimum), at a fixed charge and spin. As for diffusion in equilibrium, the path needn't pass through that form, though a guest that starts there has to get out of it first. The guest may take a host atom's site while that atom stays beside it (within 3.3 Å for the lowest form, unless the path has a lower one, and about 4.7 Å on the way, or 0.3 Å more in the larger cell). It leaves out the energy to form the defect, and any trapping at others.", "method": "Plane-wave PAW DFT in our DFT code, on the host's r²SCAN lattice, with the supercell fixed and all atoms free. Forms were relaxed from many starts and joined by climbing-image elastic bands, in r²SCAN at 420 eV, in 96 sites with one mean-value k-point. The search then went on from its low forms and hops in 300 sites with one mean-value k-point. In all it took 175 relaxations and 156 bands in r²SCAN. r²SCAN's barrier is from single points on the deciding structures, at 520 eV with 2×2×2 k-points. HSE06's adds to each of those the change from r²SCAN to HSE06 in the 96-site cell, where both relaxed the forms and the bands. HSE06 had no search of its own. The barrier has no spin polarisation. Single points at 420 eV, with the searches' k-points, then tested the lowest form and the highest saddle against r²SCAN's triplet and, if that lay under 2.5 eV above, against a start with opposite spins. Warnings about magnetism can come from those. A charged cell has a uniform background, and no correction, which would nearly cancel in a barrier. There is no zero-point, thermal, spin–orbit or added dispersion term.", "known_errors": "Against measured barriers of interstitials, r²SCAN missed 13 in covalent semiconductors, mostly silicon, by 0.11 eV on average (at worst 0.75 too low); 5 of H, Li and He in TiO₂, SnO₂ and In₂O₃ by 0.42 eV on average (at worst 1.15 too low); and 10 loosely measured ones, most in nitrides, by 0.43 eV on average (at worst 1.15 too low). HSE06 did about as well. None was of a halogen or in HfO₂, ZrO₂ or Al₂O₃, and a measured barrier can include trapping or be along a harder direction. The search can miss a lower form or path. A second one, with other random starts and twice the effort, moved 3 of 97 barriers by over 0.1 eV. VASP, on the same structures, came within 0.02 eV of 18 r²SCAN barriers of closed-shell defects in hosts with a gap, on average, and 0.11 at worst.", "doubts": ["Some of these results are doubtful; see the notes after them."], "migration_barrier_eV": {"r2SCAN": 1.59, "HSE06": 1.72}, "r2SCAN_barrier_is_for_travel": "within the (0 0 1) plane", "directions": {"about": "These are r²SCAN's as relaxed, and those by extent count from form A. Directions and planes are in the conventional cell, and stand for their equivalents, which together may span more dimensions than one path does. All but the lowest had a lighter search, and so are upper bounds.", "r2SCAN_barriers_by_extent_of_travel_eV": {"within the (0 0 1) plane": 1.58, "in all three dimensions": 2.58}, "if_it_never_rests_on_a_host_site": {"r2SCAN_barrier_eV": 1.06, "from_a_form_whose_r2SCAN_energy_is_eV": 1.07, "which_is": "Sb between the sites. Nearest to the guest are 1 N at 1.96 Å and 2 N at 2.19 to 2.20 Å."}}, "path": {"about": "Structures and energies here are r²SCAN's as relaxed, before the final single points, and energies count from form A. A letter stands for all of a form's copies by symmetry, and a hop may be taken either way. Up to five of the lowest forms are listed, with those on the path. Other atoms than those named may lie well off their sites.", "forms": {"A": {"r2SCAN_energy_eV": 0.0, "is": "Sb on a site of Ga, with a displaced Ga atom 4.5 Å from it. Nearest to the guest are 3 N at 2.07 to 2.08 Å."}, "B": {"r2SCAN_energy_eV": 0.23, "is": "Sb on a site of Ga, with a displaced Ga atom 2.5 Å from it. Nearest to the guest are 4 N at 2.05 to 2.10 Å and 1 Ga at 2.49 Å."}, "C": {"r2SCAN_energy_eV": 0.48, "is": "Sb 0.4 Å from a site of Ga, with a displaced Ga atom 2.4 Å from it. Nearest to the guest are 3 N at 1.99 to 2.04 Å and 1 Ga at 2.41 Å."}, "D": {"r2SCAN_energy_eV": 1.07, "is": "Sb between the sites. Nearest to the guest are 1 N at 1.96 Å and 2 N at 2.19 to 2.20 Å."}, "E": {"r2SCAN_energy_eV": 1.08, "is": "Sb between the sites. Nearest to the guest are 2 N at 2.02 Å, 1 N at 2.31 Å and 1 N at 2.52 Å."}, "F": {"r2SCAN_energy_eV": 1.22, "is": "Sb 0.4 Å from a site of Ga, with a displaced Ga atom 2.6 Å from it. Nearest to the guest are 2 N at 2.02 Å and 1 N at 2.30 Å."}}, "hops": [{"hop": 1, "between": ["A", "B"], "largest_moves": "Ga by 2.1 Å and Ga by 1.6 Å", "r2SCAN_energies_along_it_eV": [0.0, 0.54, 1.3, 1.21, 1.11, 0.62, 0.23]}, {"hop": 2, "between": ["F", "A"], "largest_moves": "Ga by 2.5 Å, Ga by 2.2 Å and Sb by 0.4 Å", "r2SCAN_energies_along_it_eV": [1.22, 1.5, 1.18, 0.96, 0.96, 0.55, 0.0]}, {"hop": 3, "between": ["F", "D"], "largest_moves": "Ga by 1.7 Å and Sb by 1.4 Å", "r2SCAN_energies_along_it_eV": [1.22, 1.58, 1.46, 1.35, 1.16, 1.08], "is_the_highest": true}, {"hop": 4, "between": ["E", "F"], "largest_moves": "Ga by 1.8 Å and Sb by 1.7 Å", "r2SCAN_energies_along_it_eV": [1.08, 1.12, 1.18, 1.4, 1.58, 1.43, 1.22]}], "a_sequence_of_hops_that_repeats": [1, 2, 3, 3, 4, 4, 2, 1], "at_the_highest_saddle": "Nearest to the guest are 2 N at 1.99 to 2.02 Å."}, "r2SCAN_as_relaxed_by_sites_in_the_supercell_eV": {"96": 1.45, "300": 1.58, "96, for the larger cell's form and saddle": 1.62}, "structures": {"about": "The cells are the host's r²SCAN ones. The atoms are those within 4.5 Å of the guest, in Å from it, as r²SCAN relaxed them. The saddle needn't lie beside the lowest form.", "space_group": "P6_3mc (186)", "conventional_cell_ang": [[3.183, 0.0, 0.0], [-1.591, 2.757, 0.0], [0.0, 0.0, 5.183]], "supercell_ang": [[0.0, 0.0, 15.55], [15.915, 0.0, 0.0], [-7.957, 13.783, 0.0]], "lowest_form": ["Sb 0.00 0.00 0.00", "N 0.12 -1.96 -0.67", "N 1.76 0.88 -0.67", "N 0.15 -0.09 2.07", "N -2.11 1.22 -1.00", "Ga -1.51 0.88 2.60", "Ga -3.20 -0.08 0.00", "Ga -1.53 2.81 -0.01", "Ga -1.53 -2.82 -0.02", "Ga 1.68 2.74 -0.02", "N 0.06 -0.03 -3.25", "Ga 0.07 -1.90 -2.65", "Ga 1.68 0.89 -2.65", "Ga 0.10 -1.95 2.63", "Ga 1.74 0.89 2.63", "Ga 1.72 -2.84 -0.01", "Ga 3.32 -0.07 -0.01", "Ga -1.54 0.89 -2.81", "N -1.52 2.70 1.92", "N -3.10 -0.03 1.92", "N -3.11 -1.87 -0.69", "N 0.06 3.63 -0.69", "N -1.51 -2.79 1.92", "N 1.66 2.71 1.92", "N 1.68 -2.81 1.93", "N 3.28 -0.05 1.93", "N 3.27 -1.89 -0.67", "Ga -3.11 -1.89 2.57", "Ga 0.08 3.64 2.57", "Ga -3.63 2.09 -1.58"], "highest_saddle": ["Sb 0.00 0.00 0.00", "N 0.82 -0.30 1.79", "N -0.98 -1.30 -1.20", "Ga 1.81 0.50 -1.75", "N -2.25 -0.19 1.36", "Ga -2.58 -0.19 -0.62", "Ga -0.84 -1.28 2.29", "N 0.95 2.14 -1.50", "Ga -0.76 2.68 -0.61", "Ga 0.88 1.72 2.17", "N -0.71 2.57 1.37", "N 2.57 -1.12 -1.28", "N -2.33 1.66 -1.22", "Ga -0.80 -3.08 -0.52", "N -0.75 -2.99 1.43", "Ga -0.75 -1.10 -3.15", "Ga 2.51 -1.17 2.12", "Ga -2.32 1.67 2.04", "N 0.93 -0.09 -3.61", "Ga 2.50 2.80 -0.52", "N 2.43 2.57 1.40", "Ga 2.42 -2.96 -0.54", "Ga 0.81 1.98 -3.46", "N 2.44 -2.95 1.40", "N 0.83 -3.86 -1.19", "Ga 4.15 -0.21 -0.50", "N 4.03 -0.19 1.42", "Ga -2.36 1.68 -3.19", "N -0.77 -1.14 4.15", "N -4.05 -1.14 -1.23", "Ga 2.59 -1.24 -3.34", "N 3.92 1.61 -1.24", "N -2.32 -0.17 -3.78", "N 0.86 1.66 4.07", "Ga 0.86 -3.89 2.07"]}, "notes_on_the_results": {"doubts": ["In r²SCAN another form that isn't compact lies up to 0.1 eV below the one that the barrier counts from. It isn't the zero here, so the barrier may be too low by that much, or the defect may break up before it travels."]}, "warnings_in_any_run_including_those_set_aside": {"cutoff_below_recommended": "The cutoff of 420 eV is below the recommended 500 eV.", "neb_end_point": "The last end point has a residual force of 0.395 eV/Å, so the barrier from this end point is underestimated.", "barrier_in_doubt": "The path is highest at an end point, so it has no barrier, to the accuracy of force_tolerance.", "lost_moment": "An atom or the cell lost its initial magnetic moment."}, "run_times": ["a first look at one charge, with several r²SCAN relaxations side by side, in our DFT code (97 atoms): 217 s on 16 vCPUs (AMD EPYC).", "a stretch of the search, which is many r²SCAN relaxations and elastic bands, in our DFT code, 8 runs (97 to 301 atoms): 1,648 to 6,836 s each on 16 vCPUs (AMD EPYC).", "r²SCAN single point, in our DFT code, 2 runs (97 atoms): 22 to 23 s each on 16 vCPUs (AMD EPYC).", "r²SCAN single point, at the higher cutoff and on the finer mesh, in our DFT code, 3 runs (301 atoms): 458 to 538 s each on 16 vCPUs (AMD EPYC).", "relaxations in r²SCAN and then in HSE06, in our DFT code (97 atoms): 104 s on 16 vCPUs (AMD EPYC).", "elastic bands in r²SCAN and then in HSE06, with their ends' relaxations, in our DFT code, 2 runs (97 atoms): 597 to 710 s each on 16 vCPUs (AMD EPYC).", "HSE06 single point, in our DFT code (97 atoms): 69 s on 16 vCPUs (AMD EPYC).", "r²SCAN single points that test a closed shell against spin-polarised states, in our DFT code (301 atoms): 938 s on 16 vCPUs (AMD EPYC).", "r²SCAN and HSE06 single points that test a closed shell against spin-polarised states, in our DFT code, 2 runs (97 atoms): 223 to 305 s each on 16 vCPUs (AMD EPYC)."]}